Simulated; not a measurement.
{"formula": "K2EuF6", "space_group": "Immm", "property": "orbital make-up of the electronic states", "method": {"name": "r²SCAN, with Löwdin's projections of the states", "program": "our DFT code", "known_error": "In our tests on 61 crystals, our DFT code and VASP agreed within 0.05 eV on a centre and 1 point on a share nine times in ten, but another choice of orbitals often changes a share by 10 to 60% of itself, and typically moves a centre by 0.1 eV, or by 0.3 for an early metal's d and 0.7 for a metal's p."}, "notes": ["Our DFT code projects the states on free atoms' orbitals, made orthogonal by Löwdin's method, and our own script averages over energy, so counts and shares are approximate.", "A shell's centre is the mean energy of the middle 80% of its filled states, over all its element's atoms, and its marks are the means around their 10% and 90% points. Its count includes its share of the bonds, so a formally empty shell has one too.", "What a shell has below the lowest energy that is counted, as in the 2s bands of N, O and F, is left out, so its count can be short.", "Energies are from the valence-band top, and states are counted down to −12 eV, or −17 for K 3p. A shell may have gaps between its marks, so its centre is a mean and needn't be a level. Weight in a distant band can pull a mark far out, and the centre too.", "The shares of the highest filled and the lowest empty state are means over any states that are degenerate with them. Those within 0.3 eV can differ, since a flatter band nearby can outweigh that state.", "The rest of the states lies in shells that aren't named, such as most elements' outer s, or in no orbital, as between the atoms. Most metals' empty p shells aren't projected on, so their neighbours' counts and shares take in part of that weight.", "The d shell of Eu is wide enough to take in part of the neighbours' states, so its weight in the filled states can be too high.", "These states are calculated without spin–orbit coupling, which would split Eu 4f.", "The remaining notes are on the crystal's structure and ground state.", "r²SCAN puts Eu's filled 4f levels too high, which narrows the gap of a compound of divalent Eu or closes it, and its volume can be 5% too small. It also binds trivalent Eu too weakly, by about 0.6 eV for each Eu atom beyond its usual error, in our test against measurement.", "Beside the open 4f shell of trivalent Ce, Eu or Yb, the gap in r²SCAN usually opens at the 4f levels, and was 4 to 8 times too narrow in our tests on five oxides.", "r²SCAN can choose the wrong magnetic order, or give one to a crystal that really has none."], "caution": "The crystal's structure or ground state is in some doubt; see the notes after the results.", "structure": {"cell": {"a": 4.033, "b": 6.112, "c": 12.105}, "sites": [["K", "4i", 0, 0, 0.3354], ["Eu", "2a", 0, 0, 0], ["F", "4h", 0, 0.2986, 0.5], ["F", "8l", 0, 0.2203, 0.1411]], "relaxed_in": "r²SCAN", "starting_structure": "a guess, made by putting other elements into another crystal's structure, and relaxing or resizing it with learned potentials"}, "values": {"filled_shells": {"K 3p": {"electrons_per_atom": 6.0, "centre_eV": -9.13, "lower_mark_eV": -9.2, "upper_mark_eV": -9.1}, "Eu 5d": {"electrons_per_atom": 1.0, "centre_eV": -2.25, "lower_mark_eV": -2.6, "upper_mark_eV": -1.5}, "Eu 4f": {"electrons_per_atom": 5.9, "centre_eV": -1.54, "lower_mark_eV": -2.3, "upper_mark_eV": -0.7}, "F 2p": {"electrons_per_atom": 5.6, "centre_eV": -1.33, "lower_mark_eV": -2.4, "upper_mark_eV": -0.3}}, "shares_within_0.3_eV_of_the_valence_band_top_percent": {"F 2p": 90, "Eu 4f": 9, "the rest": 1}, "shares_within_0.3_eV_of_the_conduction_band_bottom_percent": {"Eu 4f": 59, "F 2p": 38, "the rest": 3}, "shares_of_the_highest_filled_state_percent": {"F 2p": 100}, "shares_of_the_lowest_empty_state_percent": {"Eu 4f": 63, "F 2p": 34, "the rest": 2}, "other_spins_edge_below_the_valence_band_top_eV": 0.16, "other_spins_edge_above_the_conduction_band_bottom_eV": 3.84, "top_and_bottom_have_opposite_spins": false}, "ground_state": {"method": "r²SCAN", "program": "our DFT code", "energy_above_hull_meV_per_atom": 0, "magnetic_order": "ferromagnetic", "kind_of_order_is_decided_in_this_method": false}, "notes_on_the_results": {"notes": ["The highest energy at which K 3p holds most of the states is −9.02 eV, and the next band begins 6.20 eV above that.", "The remaining notes are on the crystal's structure and ground state.", "Learned potentials relaxed some other structures of this formula and put them higher, and DFT didn't calculate them, so one may still be lower.", "Its Eu has a moment of about 6 μB, which marks it as trivalent, or nearly so. The real trivalent ion has no moment in its ground state, since its orbital moment, which is left out here, cancels its spin. r²SCAN also puts its one empty majority-spin 4f level at or just above the Fermi level, which closes any real gap or makes it far too narrow.", "The magnetic order is undecided, since the lowest states are too close to rank with confidence."]}, "run_times": {"this_property": ["Our DFT code, r²SCAN single point with density of states (9 atoms, 8×8×8 k-mesh, 15×15×15 k-mesh for the density of states, spin-polarised): 46 s on 16 vCPUs (AMD EPYC)."]}}